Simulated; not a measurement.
{"formula": "Ti6Sn2O", "space_group": "P-3m1", "property": "dilute substitutional solute", "of": {"solute": "Co"}, "method": {"name": "r²SCAN supercell, relaxed in a fixed cell and corrected for its strain", "program": "dft", "known_error": "In pure non-magnetic metals, plain r²SCAN missed 22 measured heats of solution by 0.13 eV on average and up to 0.5, 32 changes of volume by 0.6 Å³ and up to 3.8, with transition metals' the worst, and 18 bindings with a vacancy by 0.07 eV and up to 0.2, and all three heats at saturation were 0.3 to 0.7 eV too high; no compound was checked; no magnet was checked in this functional."}, "notes": ["One atom of Co took the place of one of Ti or Sn or O in an antiferromagnetic supercell of 54 atoms that repeats every 9.6 Å, and the atoms were relaxed in the fixed cell. Each of three unlike sites was calculated.", "The values leave out spin–orbit coupling."], "caution": "Some of these results are doubtful; see the notes after them.", "structure": {"cell": {"a": 5.91, "c": 4.783}, "sites": [["Ti", "6i", 0.1644, 0.8356, 0.2615], ["Sn", "2d", "1/3", "2/3", 0.7562], ["O", "1a", 0, 0, 0]], "relaxed_in": "r²SCAN", "starting_structure": "a guess, made by putting other elements into another crystal's structure, and relaxing or resizing it with learned potentials"}, "values": {"replaces": "Ti", "heat_of_solution_from_its_element_eV": 0.53, "chemical_potential_of_the_replaced_atom_for_that_heat_from_its_element_eV": -0.43, "heat_of_solution_at_saturation_eV": 0.91, "change_of_volume_Å3_per_solute_atom": -4.1, "solute_moment_μB": 1.8}, "ground_state": {"method": "r²SCAN", "program": "dft", "energy_above_hull_meV_per_atom": 0, "magnetic_order": "antiferromagnetic", "kind_of_order_is_decided_in_this_method": false}, "notes_on_the_results": {"notes": ["Those differ slightly, which adds to the error of any difference between the runs, and can by itself fail a check.", "Its heat of solution on Ti is 0.53 eV, counted from ferromagnetic fcc Co (space group Fm-3m, lower in r²SCAN than its usual form). That is for the growth of the host that favours the solute most, with a chemical potential, counted from the element at 0 K, of −0.43 eV for Ti, in equilibrium with solid TiO from the Materials Project and solid Ti₆Sn₅ from the Materials Project. The heat would be 0.67 eV on Sn and 1.37 eV on O, in the growth that favours each. So those differences needn't be site preferences. The Co prefers the site of Ti to that of Sn by 0.85 eV where the host is grown poorest in Ti, the site of Sn to that of Ti by 0.21 eV where it is poorest in Sn, and the site of Sn to that of Ti by 0.12 eV where it is poorest in O. At saturation the heat on Ti is 0.91 eV, with chemical potentials, counted from the elements at 0 K, of −0.38 eV for Co and −0.43 eV for Ti, in equilibrium with solid TiCo from the Materials Project, solid TiO from the Materials Project and solid Ti₆Sn₅ from the Materials Project. The higher the heat at saturation, the less dissolves. r²SCAN puts the magnetic metal Co too low in energy beside many of its compounds, so a heat that is counted from it may be some tenths of an eV too high, above all where the solute loses its moment.", "With the Co on Ti, relaxing moves the nearest atom, O, by 0.10 Å outwards. The Co ends 0.06 Å off the site, and as nearest neighbours has 1 O at 2.24 Å. By the cell's stress and the host's bulk modulus, each atom of Co would shrink the crystal by 4.1 Å³, or 25% of a mean atom's volume. The Co has a moment of 1.81 μB. A real solute's may fluctuate or be screened, which this calculation can't show, and its size and heat depend on it. The cell has a net moment of 2.86 μB, along the solute's.", "On Sn the Co would change the volume by −7.9 Å³, has a moment of 1.93 μB, and has 12 Ti at 2.88 Å. On O it would change the volume by +12.8 Å³, has a moment of 0.13 μB, and has 6 Ti at 2.23 Å.", "No site between the atoms was calculated. Each cell was relaxed again after the Co had been pushed 0.3 Å off its place, so that no symmetry could hold it. That gained no more than 0.02 eV. A lower form may still have been missed. Zero-point motion and the entropy of vibrations are left out.", "The remaining notes are on the crystal's structure and ground state.", "The magnetic order is undecided, since the lowest states are too close to rank with confidence. Only some starts reach its moments, and DFT often gives such a metal moments that the real one lacks, so this one's may not be real."]}, "run_times": {"this_property": ["Choice of a supercell: 2 s on 16 vCPUs (AMD EPYC).", "r²SCAN single point, 12 runs (spin-polarised): from 26 s (18 atoms, 576 k-points) to 27 min (54 atoms, 192 k-points) on 16 vCPUs, summing to 48 min.", "r²SCAN relaxation in a fixed cell, 8 runs (54 atoms, 3×3×3 k-mesh, spin-polarised): from 33 s (4 steps) to 12 min (7 steps) on 16 vCPUs, summing to 39 min.", "r²SCAN relaxation in a fixed cell, with its SCF unconverged (54 atoms, 3×3×3 k-mesh, spin-polarised, 1 step): 13 min on 16 vCPUs (AMD EPYC).", "r²SCAN relaxation in a fixed cell (54 atoms, 3×3×3 k-mesh, spin-polarised, 5 steps): 96 min on 32 vCPUs (Intel Xeon).", "Together these used 78 vCPU-hours.", "Its runs, timed or not, include those on the perfect crystal, but not any shared ones behind its elements' energies and its competing phases."]}}